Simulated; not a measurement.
{"formula": "NbCoRh", "space_group": "Cmcm", "property": "Bader charges", "method": {"name": "r²SCAN, with Bader's analysis of the density", "program": "our DFT code", "known_error": "In our tests on over 100 crystals, our DFT code's and VASP's mean charges of an element differed by 0.01 e in the median, and by about 0.3 e at most, in perchlorates, where our DFT code's match a calculation with all the electrons."}, "notes": ["A Bader charge is not an oxidation state: in a salt it's usually smaller, and in an alloy it also counts how the atoms share the space.", "Our own script averages the atoms' charges, and gives any maximum of the density on a bond between two like atoms of a non-metal or metalloid to those atoms.", "Electrons between the atoms, as in an electride, count as an atom's unless the density has a maximum there.", "The remaining notes are on the crystal's structure and ground state.", "r²SCAN puts the magnetic metals Cr, Fe and Co too low in energy beside many of their compounds, so one that has been made can seem unstable, most of all where that element is among its competing phases.", "r²SCAN can give a metal moments that are too large, or that the real one lacks, and can choose the wrong order."], "caution": "The crystal's structure or ground state is in some doubt; see the notes after the results.", "values": {"mean_charges_e": {"Nb": 1.22, "Co": -0.31, "Rh": -0.91}, "mean_basin_volumes_Å3": {"Nb": 12.8, "Co": 11.9, "Rh": 17.0}}, "structure": {"cell": {"a": 3.741, "b": 11.636, "c": 3.835}, "sites": [["Nb", "4c", 0, 0.103, 0.25], ["Co", "4c", 0, 0.7508, 0.25], ["Rh", "4c", 0, 0.4127, 0.25]], "relaxed_in": "r²SCAN", "starting_structure": "a calculated one from the Alexandria database"}, "ground_state": {"method": "r²SCAN", "program": "our DFT code", "energy_above_hull_meV_per_atom": 75, "magnetic_order": "antiferromagnetic"}, "notes_on_the_results": {"notes": ["The remaining notes are on the crystal's structure and ground state.", "In its magnetic order, a distortion shifts atoms by up to 0.02 Å, which is averaged out in the structure that is given."]}, "run_times": {"this_property": ["Our DFT code, r²SCAN single point with Bader charges (12 atoms, 640 k-points, spin-polarised): 79 s on 16 vCPUs (AMD EPYC)."]}}